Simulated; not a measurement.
{"formula": "Hf4MnIn", "space_group": "C2/c", "property": "orbital make-up of the electronic states", "method": {"name": "r²SCAN, with Löwdin's projections of the states", "program": "our DFT code", "known_error": "In our tests on 61 crystals, our DFT code and VASP agreed within 0.05 eV on a centre and 1 point on a share nine times in ten, but another choice of orbitals often changes a share by 10 to 60% of itself, and typically moves a centre by 0.1 eV, or by 0.3 for an early metal's d and 0.7 for a metal's p."}, "notes": ["Our DFT code projects the states on free atoms' orbitals, made orthogonal by Löwdin's method, and our own script averages over energy, so counts and shares are approximate.", "A shell's centre is the mean energy of the middle 80% of its filled states, over all its element's atoms, and its marks are the means around their 10% and 90% points. Its count includes its share of the bonds, so a formally empty shell has one too.", "Energies are from the Fermi level, and states are counted down to −12 eV, or −17 for Hf 5d, In 5s and In 5p. A shell may have gaps between its marks, so its centre is a mean and needn't be a level. Weight in a distant band can pull a mark far out, and the centre too.", "Densities of states are of both spins, and are converged to about 5%, except beside narrow peaks and in dips. Those at the Fermi level are averaged over about 0.1 eV, so beside a steep edge they take in its tail.", "The rest of the states lies in shells that aren't named, such as most elements' outer s, or in no orbital, as between the atoms. Most metals' empty p shells aren't projected on, so their neighbours' counts and shares take in part of that weight.", "These states are calculated without spin–orbit coupling, which would split Hf 5d and In 5p.", "The remaining notes are on the crystal's structure and ground state.", "r²SCAN can give a metal moments that are too large, or that the real one lacks, and can choose the wrong order."], "structure": {"cell": {"a": 8.059, "b": 12.248, "c": 5.439, "beta": 109.81}, "sites": [["Hf", "8f", 0.1087, 0.1763, 0.0606], ["Hf", "8f", 0.2217, 0.418, 0.3578], ["Mn", "4e", 0, 1.0003, 0.25], ["In", "4e", 0, 0.6196, 0.25]], "relaxed_in": "r²SCAN", "starting_structure": "a calculated one from the Alexandria database"}, "values": {"filled_shells": {"Hf 5d": {"electrons_per_atom": 3.0, "centre_eV": -1.68, "lower_mark_eV": -4.0, "upper_mark_eV": -0.3}, "Mn 3d": {"electrons_per_atom": 5.8, "centre_eV": -2.25, "lower_mark_eV": -3.4, "upper_mark_eV": -0.8}, "In 5s": {"electrons_per_atom": 1.1, "centre_eV": -6.16, "lower_mark_eV": -7.7, "upper_mark_eV": -2.9}, "In 5p": {"electrons_per_atom": 2.6, "centre_eV": -2.37, "lower_mark_eV": -5.0, "upper_mark_eV": -0.5}}, "states_at_the_fermi_level_per_eV_per_atom": 0.84, "mean_states_per_eV_per_atom_in_ranges_from_the_fermi_level": {"−1.5 to 0 eV": 1.02, "−0.3 to 0 eV": 0.88, "0 to 0.3 eV": 0.86, "0 to 1.5 eV": 0.88}, "shares_at_the_fermi_level_percent": {"Hf 5d": 70, "Mn 3d": 11, "In 5p": 8, "the rest": 11}, "states_at_the_fermi_level_per_eV_per_atom_of_its_element": {"Hf 5d": 0.88, "Mn 3d": 0.53, "In 5s": 0.024, "In 5p": 0.39}}, "ground_state": {"method": "r²SCAN", "program": "our DFT code", "energy_above_hull_meV_per_atom": 115, "magnetic_order": "antiferromagnetic"}, "notes_on_the_results": {"notes": ["Within 1.5 eV of the Fermi level the density of states, per eV and atom and averaged over about 0.1 eV, is highest (1.25) at −1.00 eV. Within 1.5 eV of the Fermi level it is lowest (0.74) at +0.40 eV."]}, "run_times": {"this_property": ["Our DFT code, r²SCAN single point with density of states (24 atoms, 105 k-points, 702-point k-mesh for the density of states, spin-polarised): 11 min on 16 vCPUs (Intel Xeon)."]}}